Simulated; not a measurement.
{"formula": "Y4Mg3Fe2", "space_group": "P2/m", "property": "electric field gradients and quadrupole couplings", "method": {"name": "r²SCAN", "program": "dft", "known_error": "In our tests on 74 crystals, none a known magnet or with a U, 83 quadrupole couplings lay typically 10% from the measured ones, but small ones can be far off, and in four salts with nearly degenerate d orbitals Fe's Mössbauer splittings were mostly 1.6 to 3 times too large."}, "notes": ["The gradients are for atoms at rest. Vzz is the tensor's principal value of largest size. A coupling is the size of eQVzz/h, for the isotope's tabulated quadrupole moment Q (Stone, IAEA, INDC(NDS)-0833, 2021). A site's number counts its element's sites in the structure's order.", "The gradients are those of the magnetic state, whose order, uneven filling of the orbitals or slight distortion can give a site a gradient or an asymmetry that the structure's symmetry forbids. Where it makes a site's atoms differ, the largest is given. An NQR line leaves out the hyperfine field of that order, which would split it.", "The remaining notes are on the crystal's structure and ground state.", "r²SCAN puts the magnetic metals Cr, Fe and Co too low in energy beside many of their compounds, so one that has been made can seem unstable, most of all where that element is among its competing phases.", "r²SCAN can give a metal moments that are too large, or that the real one lacks, and can choose the wrong order."], "caution": "Some of these results are doubtful; see the notes after them.", "values": {"sites": {"Y1": {"Vzz_1e21_V_per_m2": 2.68, "asymmetry": 0.49}, "Y2": {"Vzz_1e21_V_per_m2": 2.69, "asymmetry": 0.68}, "Mg1": {"Vzz_1e21_V_per_m2": -1.09, "asymmetry": 0.35, "Vzz_axis": "towards a neighbouring Fe", "isotope": "25Mg", "quadrupole_coupling_size_MHz": 5.26, "highest_NQR_line_MHz": 1.54}, "Mg2": {"Vzz_1e21_V_per_m2": -0.57, "asymmetry": 0.9, "Vzz_axis": "along c (towards a neighbouring Fe)", "isotope": "25Mg", "quadrupole_coupling_size_MHz": 2.74, "highest_NQR_line_MHz": 0.735}, "Fe": {"Vzz_1e21_V_per_m2": -3.78, "asymmetry": 0.32}}}, "structure": {"cell": {"a": 7.581, "b": 3.79, "c": 8.232, "beta": 109.67}, "sites": [["Y", "2m", 0.0926, 0, 0.7248], ["Y", "2m", 0.3912, 0, 0.1859], ["Mg", "1b", 0, 0.5, 0], ["Mg", "2n", 0.2911, 0.5, 0.5037], ["Fe", "2n", 0.3602, 0.5, 0.9016]], "relaxed_in": "r²SCAN", "starting_structure": "a calculated one from the Open Quantum Materials Database"}, "ground_state": {"method": "r²SCAN", "program": "dft", "energy_above_hull_meV_per_atom": 77, "magnetic_order": "ferromagnetic"}, "notes_on_the_results": {"notes": ["At Y1, Y2 and Fe, a coarser mesh of k-points may change the gradient by up to a quarter, or by 0.04 × 10²¹ V/m² where it is small.", "Where the asymmetry is near 1, Vzz's sign and axis say little."]}, "run_times": {"this_property": ["r²SCAN single point with electric field gradients, 2 runs (9 atoms, spin-polarised): 69 s (840 k-points) and 2.0 min (1,728 k-points) on 16 vCPUs (AMD EPYC)."]}}